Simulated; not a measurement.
{"formula": "Gd2SnH2", "space_group": "I4/mmm", "property": "Mössbauer parameters", "of": {"nucleus": "119Sn"}, "method": {"name": "r²SCAN", "program": "dft", "known_error": "In our tests its isomer shifts missed 27 measured ones by 0.12 mm/s on average, and its splittings were typically a quarter off, and too large for tin(II)."}, "notes": ["The parameters are for atoms at rest. Velocities are for the γ ray of 23.87 keV. The splitting has the sign of eQVzz, for the excited level's tabulated quadrupole moment Q of −132 mb (Stone, IAEA, INDC(NDS)-0833, 2021).", "The hyperfine field rests on the calculated magnetic order, leaves out its orbital and dipolar parts, and isn't given as a value. At Sb in Pd₂MnSb it was 15% too large (Phys. Rev. C 13, OSTI 7362589).", "The isomer shift is against CaSnO₃ or SnO₂, from the density at the nucleus by a straight line that is fitted to the measured shifts of 27 sites. How well it ranks similar crystals hasn't been tested.", "Spin–orbit coupling is left out, which can move the gradients at and beside Gd and Sn. In our tests it moved some heavy elements' by next to nothing, and Bi's in Bi₂Se₃ by over half.", "The gradients are those of the magnetic state, whose order, uneven filling of the orbitals or slight distortion can give a site a gradient or an asymmetry that the structure's symmetry forbids.", "The remaining notes are on the crystal's structure and ground state.", "r²SCAN can choose the wrong magnetic order in a metal."], "caution": "The crystal's structure or ground state is in some doubt; see the notes after the results.", "structure": {"cell": {"a": 4.017, "c": 10.96}, "sites": [["Gd", "4e", 0, 0, 0.3476], ["Sn", "2a", 0, 0, 0], ["H", "4d", 0, 0.5, 0.25]], "relaxed_in": "r²SCAN", "starting_structure": "a calculated one, made by putting other elements into a structure from the Materials Project or the Crystallography Open Database and relaxing it with the learned potential PET-OMat"}, "values": {"sites": {"Sn": {"isomer_shift_mm_per_s": 1.83, "quadrupole_splitting_mm_per_s": -0.61, "Vzz_1e21_V_per_m2": 7.24, "asymmetry": 0.34, "Vzz_axis": "along c", "contact_hyperfine_field_T": null}}}, "ground_state": {"method": "r²SCAN", "program": "dft", "energy_above_hull_meV_per_atom": 0, "magnetic_order": "antiferromagnetic"}, "notes_on_the_results": {"notes": ["At Sn the calculation gives a contact hyperfine field of zero.", "By Löwdin's projections, Sn's valence shell holds 1.35 s and 3.04 p electrons, of which the p orbital along the axis of Vzz holds 0.98 electrons, and the two across it 1.03 each on average. These counts move charge from anions to cations, so they compare only between sites with like neighbours, and to about 0.03 electron. In our tests an imbalance of under 0.2 electron followed the gradient poorly. In a few test crystals an s electron was worth about +3.6 mm/s of shift, and a p electron −0.4.", "The remaining notes are on the crystal's structure and ground state.", "The crystal's relaxation moved far from the starting structure.", "In its magnetic order, a distortion strains the crystal by up to 0.2%, which is averaged out in the structure that is given."]}, "run_times": {"this_property": ["r²SCAN single point with electric field gradients, 2 runs (10 atoms, spin-polarised): 63 s (1,152 k-points) and 1.8 min (2,160 k-points) on 16 vCPUs (Intel Xeon).", "r²SCAN single point (10 atoms, 540 k-points, spin-polarised): 38 s on 16 vCPUs (Intel Xeon).", "Together these used 56 vCPU-minutes."]}}